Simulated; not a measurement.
{"formula": "SnAs2Te4", "space_group": "Cmcm", "property": "orbital make-up of the electronic states", "method": {"name": "r²SCAN+rVV10, with Löwdin's projections of the states", "program": "our DFT code", "known_error": "In our tests on 61 crystals, our DFT code and VASP agreed within 0.05 eV on a centre and 1 point on a share nine times in ten, but another choice of orbitals often changes a share by 10 to 60% of itself, and typically moves a centre by 0.1 eV, or by 0.3 for an early metal's d and 0.7 for a metal's p."}, "notes": ["Our DFT code projects the states on free atoms' orbitals, made orthogonal by Löwdin's method, and our own script averages over energy, so counts and shares are approximate.", "A shell's centre is the mean energy of the middle 80% of its filled states, over all its element's atoms, and its marks are the means around their 10% and 90% points. Its count includes its share of the bonds, so a formally empty shell has one too.", "Energies are from the Fermi level, and states are counted down to −17 eV. A shell may have gaps between its marks, so its centre is a mean and needn't be a level. Weight in a distant band can pull a mark far out, and the centre too.", "Densities of states are of both spins, and are converged to about 5%, except beside narrow peaks and in dips. Those at the Fermi level are averaged over about 0.1 eV, so beside a steep edge they take in its tail.", "The rest of the states lies in shells that aren't named, such as most elements' outer s, or in no orbital, as between the atoms.", "These states are calculated without spin–orbit coupling, which would split Sn 5p and Te 5p."], "caution": "The crystal's structure or ground state is in some doubt; see the notes after the results.", "values": {"filled_shells": {"Sn 5s": {"electrons_per_atom": 1.8, "centre_eV": -6.27, "lower_mark_eV": -9.4, "upper_mark_eV": -1.3}, "Sn 5p": {"electrons_per_atom": 2.0, "centre_eV": -3.42, "lower_mark_eV": -10.2, "upper_mark_eV": -1.2}, "As 4s": {"electrons_per_atom": 1.9, "centre_eV": -10.78, "lower_mark_eV": -13.7, "upper_mark_eV": -3.2}, "As 4p": {"electrons_per_atom": 3.0, "centre_eV": -4.22, "lower_mark_eV": -9.5, "upper_mark_eV": -1.9}, "Te 5s": {"electrons_per_atom": 1.9, "centre_eV": -11.13, "lower_mark_eV": -13.2, "upper_mark_eV": -6.8}, "Te 5p": {"electrons_per_atom": 4.1, "centre_eV": -2.72, "lower_mark_eV": -6.4, "upper_mark_eV": -0.7}}, "states_at_the_fermi_level_per_eV_per_atom": 0.024, "mean_states_per_eV_per_atom_in_ranges_from_the_fermi_level": {"−1.5 to 0 eV": 0.65, "−0.3 to 0 eV": 0.1, "0 to 0.3 eV": 0.07, "0 to 1.5 eV": 0.36}, "shares_at_the_fermi_level_percent": {"Te 5p": 54, "As 4p": 21, "Sn 5p": 9, "Sn 5s": 8, "Te 5s": 3, "As 4s": 3, "the rest": 3}, "states_at_the_fermi_level_per_eV_per_atom_of_its_element": {"Sn 5s": 0.014, "Sn 5p": 0.015, "As 4s": 0.002, "As 4p": 0.018, "Te 5s": 0.001, "Te 5p": 0.023}}, "structure": {"cell": {"a": 4.14, "b": 13.683, "c": 14.435}, "sites": [["Sn", "4c", 0, 0.0771, 0.25], ["As", "8f", 0, 0.3568, 0.055], ["Te", "4a", 0, 0, 0], ["Te", "4c", 0, 0.4293, 0.25], ["Te", "8f", 0, 0.271, 0.6174]], "relaxed_in": "r²SCAN+rVV10", "starting_structure": "a calculated one from the Alexandria database"}, "ground_state": {"method": "r²SCAN+rVV10", "program": "our DFT code", "energy_above_hull_meV_per_atom": 64, "magnetic_order": "none"}, "notes_on_the_results": {"notes": ["Within 1.5 eV of the Fermi level the density of states, per eV and atom and averaged over about 0.1 eV, is highest (0.96) at −1.20 eV. Within 1.5 eV of the Fermi level it is lowest (0.017) at +0.05 eV.", "The remaining notes are on the crystal's structure and ground state.", "Another structure of this formula, one built by analogy in space group R-3m, lies 33 meV per atom below the crystal.", "The ground state's bands, in r²SCAN+rVV10, touch or overlap only slightly, and that functional can close a real gap."]}, "run_times": {"this_property": ["Our DFT code, r²SCAN+rVV10 single point with density of states (14 atoms, 243 k-points, 1,445-point k-mesh for the density of states): 98 s on 16 vCPUs (Intel Xeon)."]}}